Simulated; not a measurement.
{"formula": "LiPaTa2O8", "space_group": "C2/m", "property": "electric field gradients and quadrupole couplings", "method": {"name": "r²SCAN", "program": "dft", "known_error": "In our tests on 74 crystals, 83 quadrupole couplings of various elements lay typically 10% from the measured ones, and within 25% four times in five, though small ones can be far off."}, "notes": ["The gradients are for atoms at rest. Vzz is the tensor's principal value of largest size. A coupling is the size of eQVzz/h, for the isotope's tabulated quadrupole moment Q (Stone, IAEA, INDC(NDS)-0833, 2021). A site's number counts its element's sites in the structure's order. The gradients are calculated with harder PAW data than usual, which can change the gradients at elements other than Pa by about a tenth.", "Spin–orbit coupling is left out, which can move the gradients at and beside Pa and Ta. In our tests it moved some heavy elements' by next to nothing, and Bi's in Bi₂Se₃ by over half.", "The remaining notes are on the crystal's structure and ground state.", "Few compounds of Pa have been made, so a missing competing phase is likelier than usual.", "Where empty 5f levels set the gap, that in r²SCAN can be far narrower than a hybrid functional's, and we haven't tested it against measurement.", "With spin–orbit coupling a gap in r²SCAN is usually too narrow, so it needn't be nearer the real one than the gap without."], "structure": {"cell": {"a": 7.185, "b": 6.817, "c": 6.222, "beta": 90.5}, "sites": [["Li", "2a", 0, 0, 0], ["Pa", "2c", 0, 0, 0.5], ["Ta", "4i", 0.4886, 0, 0.2377], ["O", "4i", 0.3194, 0, 0.4963], ["O", "4i", 0.3227, 0, 0.9961], ["O", "8j", 0.0022, 0.2122, 0.2514]], "relaxed_in": "r²SCAN", "starting_structure": "a calculated one from the Alexandria database"}, "values": {"sites": {"Li": {"Vzz_1e21_V_per_m2": -0.102, "asymmetry": 0.32, "isotope": "7Li", "quadrupole_coupling_size_MHz": 0.098, "highest_NQR_line_MHz": 0.05}, "Pa": {"Vzz_1e21_V_per_m2": -24.1, "asymmetry": 0.73, "Vzz_axis": "at 44° to its shortest bond (to O)"}, "Ta": {"Vzz_1e21_V_per_m2": 24.9, "asymmetry": 0.45, "isotope": "181Ta", "quadrupole_coupling_size_MHz": 1908, "highest_NQR_line_MHz": 400}, "O1": {"Vzz_1e21_V_per_m2": -3.59, "asymmetry": 0.32, "isotope": "17O", "quadrupole_coupling_size_MHz": 2.22, "highest_NQR_line_MHz": 0.653}, "O2": {"Vzz_1e21_V_per_m2": -2.36, "asymmetry": 0.7, "isotope": "17O", "quadrupole_coupling_size_MHz": 1.46, "highest_NQR_line_MHz": 0.406}, "O3": {"Vzz_1e21_V_per_m2": 1.11, "asymmetry": 0.66, "isotope": "17O", "quadrupole_coupling_size_MHz": 0.687, "highest_NQR_line_MHz": 0.192}}}, "ground_state": {"method": "r²SCAN", "program": "dft", "energy_above_hull_meV_per_atom": 83, "magnetic_order": "none"}, "run_times": {"this_property": ["r²SCAN single point with electric field gradients (12 atoms, 256 k-points, 800 eV cutoff): 81 s on 4 vCPUs (Intel Xeon)."]}}